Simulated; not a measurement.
{"formula": "Mg6ZnFeO8", "space_group": "Cmmm", "property": "relaxed structure and formation energy", "method": {"name": "r²SCAN+U (U = 2.5 eV on Fe)", "program": "dft", "known_error": "On oxides and halides with a U in our tests, it missed measured formation enthalpies by 0.03 eV per atom and volumes by 1% on average. Its competing phases and elements may have used any of our builds. Put on one zero, their energies agreed within 0.13 meV per atom in nine of ten, but about one magnetic run in fifty ended in another state."}, "notes": ["A learned potential took the relaxation's first steps, and DFT finished it. No distortion of lower symmetry was looked for, except any that an order of spins or orbitals brings, so the crystal may be unstable against one.", "The hull is built from a list of measured and predicted phases of these elements, in the same method. Most of those were relaxed by a learned potential and then loosely by DFT, which in a few left the potential's cell as it was.", "The energies of the metals with a U, and of O₂, F₂ and Cl₂, each have a shift that is fitted to measured formation enthalpies.", "A label such as Mg1 counts that element's sites, in the structure's order.", "The formation energy is relative to hcp Mg, hcp Zn, Fe's fitted energy and O₂'s fitted energy.", "In our tests on oxides, the gap in r²SCAN with a U missed measured ones by 0.5 eV on average, and was about as often too wide as too narrow.", "r²SCAN+U can choose the wrong magnetic order, or give one to a crystal that really has none.", "With a U, an order of the d orbitals can distort a crystal far more than it really does."], "caution": "Some of these results are doubtful; see the notes after them.", "values": {"formation_energy_eV_per_atom": -2.659, "energy_above_hull_meV_per_atom": 20, "band_gap_eV": 2.53, "density_g_per_cm3": 4.32, "volume_Å3_per_atom": 9.49, "magnetic_order": "antiferromagnetic", "kind_of_order_is_decided_in_this_method": true, "net_moment_μB_per_formula_unit": 0.0, "dimensions_of_bonding": 3, "is_polar": false, "nearest_neighbours_Å": {"Zn–O": 2.09, "Fe–O": 2.11, "Mg–O": 2.11}, "neighbours": {"Mg1, Mg2 and Mg3": "6 O at 2.11 to 2.14 Å [MgO₆ octahedron]", "Zn": "6 O (2 at 2.09 and 4 at 2.11 Å) [ZnO₆ octahedron]", "Fe": "6 O (4 at 2.11 and 2 at 2.15 Å) [FeO₆ octahedron]", "O1": "4 Mg at 2.11 Å and 2 Zn at 2.11 Å", "O2": "4 Mg (2 at 2.11 and 2 at 2.14 Å) and 2 Fe at 2.11 Å", "O3": "6 Mg (4 at 2.11, 1 at 2.12 and 1 at 2.13 Å)", "O4": "1 Zn at 2.09 Å, 4 Mg at 2.11 Å and 1 Fe at 2.15 Å"}, "shortest_distances_of_other_pairs_Å": {"Mg–Mg": 2.98, "Mg–Zn": 2.98, "Mg–Fe": 2.98}, "lowest_mixture_of_other_formulas": [{"formula": "MgO", "space_group": "Fm-3m", "share_of_atoms": 0.708, "formation_energy_eV_per_atom": -3.047, "structure_is_from": "the Materials Project"}, {"formula": "MgFe2O4", "space_group": "P4_122", "share_of_atoms": 0.146, "formation_energy_eV_per_atom": -2.111, "structure_is_from": "the Materials Project"}, {"formula": "ZnO", "space_group": "P6_3mc", "share_of_atoms": 0.125, "formation_energy_eV_per_atom": -1.71, "structure_is_from": "the Materials Project"}, {"formula": "Fe", "share_of_atoms": 0.021}], "energy_above_that_mixture_meV_per_atom": 20}, "structure": {"cell": {"a": 5.967, "b": 5.992, "c": 8.492}, "sites": [["Mg", "2a", 0, 0, 0], ["Mg", "2d", 0, 0, 0.5], ["Mg", "8m", 0.25, 0.25, 0.2483], ["Zn", "2b", 0.5, 0, 0], ["Fe", "2c", 0.5, 0, 0.5], ["O", "4e", 0.25, 0.25, 0], ["O", "4f", 0.25, 0.25, 0.5], ["O", "4k", 0, 0, 0.2505], ["O", "4l", 0, 0.5, 0.2463]], "relaxed_in": "r²SCAN+U (U = 2.5 eV on Fe)", "before_relaxation": {"source": "a calculated one from the Materials Project", "space_group": "P4/mmm", "cell": {"a": 4.266, "c": 8.628}, "sites": [["Mg", "1a", 0, 0, 0], ["Mg", "1b", 0, 0, 0.5], ["Mg", "4i", 0, 0.5, 0.2484], ["Zn", "1c", 0.5, 0.5, 0], ["Fe", "1d", 0.5, 0.5, 0.5], ["O", "2e", 0, 0.5, 0.5], ["O", "2f", 0, 0.5, 0], ["O", "2g", 0, 0, 0.251], ["O", "2h", 0.5, 0.5, 0.2464]]}}, "notes_on_the_results": {"notes": ["The crystal's structure is within 0.1 Å of space group P4/mmm.", "The crystal's relaxation began in space group P4/mmm with 16 atoms in the primitive cell, and didn't keep that symmetry.", "Through its 6 O, Mg1 shares edges with 8 Mg and 4 Zn, and corners with 6 Mg (Mg–O–Mg 180°). Through its 6 O, Mg2 shares edges with 8 Mg and 4 Fe, and corners with 6 Mg (Mg–O–Mg 180°). Through its 6 O, Mg3 shares edges with 8 Mg, 2 Zn and 2 Fe, and corners with 6 Mg (Mg–O–Mg 179 to 180°). Through its 6 O, Zn shares edges with 12 Mg, and corners with 4 Zn (Zn–O–Zn 180°) and 2 Fe. Through its 6 O, Fe shares edges with 12 Mg, and corners with 2 Zn and 4 Fe (Fe–O–Fe 180°).", "Another structure of this formula, one from the Materials Project in space group P4/mmm too, lies 1 meV per atom above the crystal, which counts as a tie, and has nearly the same volume.", "The lowest calculated mixture of competing phases rests on the fitted energy of Fe, with which that metal's compounds are usually off by 0.1 eV for each of its atoms, and seldom by over 0.3. Alloys and other metal-rich compounds of Fe are left out in r²SCAN+U, and one of them might lower the mixture.", "Occupations of the d shells' natural orbitals, out of 1 for each spin, with U = 2.5 eV on Fe: Fe, majority 1.00 × 3, 0.99 × 2 and minority 0.99, 0.14, 0.11, 0.04 × 2.", "The electrons with a U may settle in several states, and this is the lowest that a search found in this cell. The orbitals with a U have less symmetry than the starting structure, and the atoms were free to follow.", "Whether the band gap is direct is left open, since the calculated cell, of 32 atoms, is nearly 16 copies of a smaller one, whose bands it folds together."]}, "run_times": {"relaxation_and_ground_state": ["The learned potential PET-OMat, first guess at the structure, which DFT may not use (16 atoms): 10 s on 4 vCPUs (Intel Xeon).", "r²SCAN+U single point (16 atoms, 64 k-points, spin-polarised): 19 s on 4 vCPUs (AMD EPYC).", "r²SCAN+U search for the lowest filling of the orbitals, 3 runs (spin-polarised, light settings): from 17 s (32 atoms, 8 k-points) to 3.6 min (16 atoms, 16 k-points) on 4 vCPUs (AMD EPYC), summing to 5.2 min.", "r²SCAN+U single point, 13 runs: from 8 s (16 atoms, 64 k-points, light settings) to 20 s (32 atoms, 32 k-points, spin-polarised, light settings) on 4 vCPUs (AMD EPYC), summing to 3.5 min.", "r²SCAN+U single point, 3 runs (spin-polarised, light settings): from 10 s (32 atoms, 32 k-points) to 14 s (64 atoms, 16 k-points) on 16 vCPUs (AMD EPYC), summing to 35 s.", "r²SCAN+U relaxation (16 atoms, 64 k-points, spin-polarised, 5 steps): 32 s on 4 vCPUs (AMD EPYC).", "r²SCAN+U relaxation, 4 runs (spin-polarised): from 9 s (16 atoms, 64 k-points, 4 steps) to 32 s (32 atoms, 150 k-points, 4 steps) on 16 vCPUs (AMD EPYC), summing to 63 s.", "r²SCAN+U single point with band energies, 2 runs (32 atoms, 150 k-points, spin-polarised): 12 s (bands at 4 k-points) and 40 s (bands at 72 k-points) on 16 vCPUs (AMD EPYC).", "Together these used 79 vCPU-minutes."]}}